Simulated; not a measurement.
{"property": "core-level binding energies and their shifts (XPS)", "surface": "Mo(110), with half a layer of O in threefold hollows (2×1)", "species": "MoF6 (molybdenum hexafluoride), after a reaction on the surface. It is split into F4Mo (bonded to the surface's Mo and O) and 2 × F (bonded to the surface's Mo). Within the adsorbate 2 Mo–F bonds opened. Within the slab 1 Mo–O bond opened.", "structure_from": "r²SCAN+rVV10 in our DFT code relaxed it, after a search with a learned potential. That search was for the whole adsorbate and met this product on the way, so other products may lie lower, and the barrier to it wasn't calculated. In that functional it lies at -3.07 eV from the clean slab and the free adsorbate.", "series": ["Core levels of the products of the adsorption of compounds of Mo on Mo(110), with half a layer of O in threefold hollows (2×1), changing the ligands", "Core levels of the products of the adsorption of the compounds MF6 on Mo(110), with half a layer of O in threefold hollows (2×1), changing the central atom M", "Core levels of the products of the adsorption of MoF6 on metals with adsorbed O, changing the metal, with its usual cover of O", "Core levels of the products of the adsorption of MoF6 on the metals, nitrides and oxides that meet in selective deposition, changing the surface"], "slab": "The slab was cut from the bulk crystal, with 4 atomic layers. The lowest 2 are held at the bulk's places. Here its cell has 65 Mo, 8 O and 6 F in all, on 1.12 nm², which makes 0.89 of the added species per nm². The pattern of O is borrowed from W(110).", "definition": "A binding energy is the energy that takes one electron out of that atom's core shell, with the other electrons relaxed and the nuclei held, as in the main line of an X-ray photoelectron spectrum (XPS). It counts from the Fermi level. For a shift from a gas, the clean face's work function is added. A shift is this line less the other, so that a positive one is a higher binding energy. Its initial-state part is the change in the depth of the shell's Kohn–Sham level without a hole, and its final-state part is the rest, which is negative where the hole is better screened. Satellites, multiplets and vibrations are left out.", "method": "Plane-wave PAW DFT in VASP 6.6.1, in r²SCAN, RPBE and PBEsol, all on that one structure, with a cutoff of 450 eV, real-space projectors, Gaussian smearing of 0.15 eV, a Γ-centred 3×3 mesh, and the Coulomb kernel cut off across the vacuum. The PAW files are Mo_sv, O and F. Each energy is the difference of two self-consistent total energies, with and without the hole (ΔSCF). The hole is spherical and has no spin, and the rest of the core is frozen. The runs have no spin. The electron goes to the Fermi level. Our own classical correction, for a charge and its mirror image with the calculated dipole, takes out the repulsion of the hole's periodic images. Charges are Bader's, from critic2, and count the hole's own. They're only a rough guide to a shift, since a hole makes its atom's basin swell, and the border between two atoms of one element moves easily. So a species' gain of Bader electrons overstates what the hole draws from the slab, most of all where its atom is bonded to the surface. A bond here is a distance within about 0.4 Å of the sum of two covalent radii.", "scale": "The calculation gives only differences, so each functional is made to match one measured line of each element, which no shift depends on: Mo 3d5/2 at 227.9 eV from the Fermi level in molybdenum (as given by the X-Ray Data Booklet); F 1s at 694.31 eV in HF gas (as given by Beach, 1985); O 1s at 539.9 eV in H2O gas (as given by Ozaki et al., 2016).", "known_errors": "Our lab check was on faces of metals, clean and with atoms or small molecules. r²SCAN missed 19 measured shifts of the substrate's own top atoms by 0.07 eV on average, or 20% of their mean size (RPBE by 0.06 eV and PBEsol by 0.06 eV), and by 0.1 at most, and had the right sign in 15 of the 15 of 0.2 eV or more. It missed 34 binding energies by 0.20 eV on average, or 0.05% (RPBE by 0.26 eV and PBEsol by 0.27 eV), and by 0.7 at most. In a change of those from one species or surface to another it missed by 0.29 eV, or 23% of the changes' mean size. That met our own marks. It had no case like this one, with such a species on this sort of substrate, so these values' errors may be larger. A transition metal's own line in a compound is less sure: r²SCAN missed 6 measured shifts of Ti, Cr, Fe and Co between gases by 0.45 eV on average, or 18% (HSE06 by 0.30 eV). On the molecules by which we chose the PAW files, r²SCAN's shifts differed on average from those of all-electron PySCF, whose whole core relaxes, by 0.17 eV for Mo (3%; 4 molecules; 0.04 eV in the final-state part alone), 0.03 eV for F (3%; 8 molecules; 0.01 eV in the final-state part alone) and 0.03 eV for O (2%; 8 molecules; 0.05 eV in the final-state part alone). In tests on Al, Cu or Ru, a line moved by 0.02 eV on average and 0.07 at most with the holes twice as far apart, at the same coverage (6 holes, in PBEsol); by 0.01 eV on average and 0.02 at most with a finer k-mesh (6 holes, in PBEsol); by 0.04 eV on average and 0.14 at most with a cutoff of 600 eV and exact projectors (6 holes, in r²SCAN). At the top of a tall species the holes' distance moved one by 0.11 eV. No thicker slab of a metal was tested. No shift of a surface species from a free molecule was checked against measurements, and such a one also has the error of the face's vacuum level. The lines are for this coverage, and include the field of the species in the other cells. In three PBEsol tests outside metals, a quarter of the coverage moved a line by 0.14 to 0.37 eV, or 14 to 27% of the species' change to the vacuum level. A line also depends on its structure: bonds 0.02 Å shorter moved one molecule's Hf 4f by 0.22 eV.", "not_calculated": "The lines of 1 further sort of atom in or beside the species.", "substrate": {"about": "Its own lines are of a hole in a supercell of 64 atoms of the bulk crystal, at the slab's calculated lattice. The scales' crystals have lattices of their own, so even a pure metal's line can differ a little from the one that sets its scale.", "binding_energy_eV": {"Mo 3d5/2": {"r²SCAN": 227.9, "RPBE": 227.9, "PBEsol": 227.9}}, "clean_face's_work_function_eV": {"r²SCAN": 5.09, "RPBE": 4.9, "PBEsol": 5.16}, "work_function_with_the_species_in_r²SCAN_eV": 6.08}, "lines": [{"line": "Mo 3d5/2", "atom": "Mo1", "which_is": "Mo in F4Mo, bonded to 4 F, and to 2 O of the surface", "atoms_like_it_with_itself": 1, "bond_lengths_ang": {"F": [1.85, 1.85, 1.85, 2.15], "surface O": [1.86, 2.13]}, "height_over_the_clean_face's_outermost_heavy_atom_ang": 1.5, "binding_energy_eV": {"r²SCAN": 230.63, "RPBE": 230.44, "PBEsol": 230.43}, "shifts": [{"from": "the substrate's own line", "eV": {"r²SCAN": 2.73, "RPBE": 2.54, "PBEsol": 2.54}, "initial-state_part_in_r²SCAN_eV": 3.18, "final-state_part_in_r²SCAN_eV": -0.45}, {"from": "free MoF6's Mo bonded to 6 F", "eV": {"r²SCAN": -7.95, "RPBE": -7.58, "PBEsol": -7.32}, "initial-state_part_in_r²SCAN_eV": -3.25, "final-state_part_in_r²SCAN_eV": -4.7}], "in_r²SCAN": {"bader_charge_without_and_with_the_hole_e": [2.58, 2.15], "species'_gain_of_bader_electrons_with_the_hole": 1.28, "correction_for_the_hole's_images_already_included_eV": -0.01}}, {"line": "F 1s", "atom": "F2", "which_is": "F, bonded to 3 Mo of the surface", "atoms_like_it_with_itself": 2, "bond_lengths_ang": {"surface Mo": [2.1, 2.22, 2.29]}, "height_over_the_clean_face's_outermost_heavy_atom_ang": 0.2, "binding_energy_eV": {"r²SCAN": 684.57, "RPBE": 684.51, "PBEsol": 684.67}, "shifts": [{"from": "free MoF6's F bonded to Mo", "eV": {"r²SCAN": -3.48, "RPBE": -3.47, "PBEsol": -3.27}, "initial-state_part_in_r²SCAN_eV": -0.63, "final-state_part_in_r²SCAN_eV": -2.85}], "in_r²SCAN": {"bader_charge_without_and_with_the_hole_e": [-0.7, -0.06], "species'_gain_of_bader_electrons_with_the_hole": 0.42, "correction_for_the_hole's_images_already_included_eV": 0.0}}, {"line": "F 1s", "atom": "F3", "which_is": "F in F4Mo, bonded to Mo, and to Mo of the surface", "atoms_like_it_with_itself": 1, "bond_lengths_ang": {"Mo": [2.15], "surface Mo": [2.02]}, "height_over_the_clean_face's_outermost_heavy_atom_ang": 0.9, "binding_energy_eV": {"r²SCAN": 684.09, "RPBE": 684.07, "PBEsol": 684.22}, "shifts": [{"from": "free MoF6's F bonded to Mo", "eV": {"r²SCAN": -3.96, "RPBE": -3.91, "PBEsol": -3.72}, "initial-state_part_in_r²SCAN_eV": -1.37, "final-state_part_in_r²SCAN_eV": -2.59}], "in_r²SCAN": {"bader_charge_without_and_with_the_hole_e": [-0.69, -0.04], "species'_gain_of_bader_electrons_with_the_hole": 0.55, "correction_for_the_hole's_images_already_included_eV": -0.01}}, {"line": "F 1s", "atom": "F4", "which_is": "F in F4Mo, bonded to Mo", "atoms_like_it_with_itself": 3, "bond_lengths_ang": {"Mo": [1.85]}, "height_over_the_clean_face's_outermost_heavy_atom_ang": 2.4, "binding_energy_eV": {"r²SCAN": 683.71, "RPBE": 683.78, "PBEsol": 683.87}, "shifts": [{"from": "free MoF6's F bonded to Mo", "eV": {"r²SCAN": -4.33, "RPBE": -4.2, "PBEsol": -4.07}, "initial-state_part_in_r²SCAN_eV": -1.76, "final-state_part_in_r²SCAN_eV": -2.57}], "in_r²SCAN": {"bader_charge_without_and_with_the_hole_e": [-0.56, 0.04], "species'_gain_of_bader_electrons_with_the_hole": 0.77, "range_of_the_like_atoms'_initial-state_shifts_from_this_one_eV": [-0.25, 0.27], "correction_for_the_hole's_images_already_included_eV": -0.05}}, {"line": "Mo 3d5/2", "atom": "Mo5", "which_is": "surface Mo bonded to O and 10 Mo, and to F of the species", "atoms_like_it_with_itself": 4, "bond_lengths_ang": {"O": [2.05], "Mo": "2.57 to 3.29", "species F": [2.22]}, "height_over_the_clean_face's_outermost_heavy_atom_ang": -1.1, "binding_energy_eV": {"r²SCAN": 228.1, "RPBE": 228.05, "PBEsol": 228.05}, "shifts": [{"from": "the substrate's own line", "eV": {"r²SCAN": 0.2, "RPBE": 0.16, "PBEsol": 0.16}, "initial-state_part_in_r²SCAN_eV": 0.37, "final-state_part_in_r²SCAN_eV": -0.17}], "in_r²SCAN": {"bader_charge_without_and_with_the_hole_e": [0.57, 0.13], "range_of_the_like_atoms'_initial-state_shifts_from_this_one_eV": [-0.04, 0.12], "correction_for_the_hole's_images_already_included_eV": 0.0}}, {"line": "O 1s", "atom": "O6", "which_is": "surface O bonded to 3 Mo, and to Mo of the species", "atoms_like_it_with_itself": 1, "bond_lengths_ang": {"Mo": [2.06, 2.08, 2.12], "species Mo": [2.13]}, "height_over_the_clean_face's_outermost_heavy_atom_ang": 0.1, "binding_energy_eV": {"r²SCAN": 530.95, "RPBE": 531.0, "PBEsol": 531.25}, "in_r²SCAN": {"bader_charge_without_and_with_the_hole_e": [-1.12, -0.77], "correction_for_the_hole's_images_already_included_eV": 0.0}}, {"line": "Mo 3d5/2", "atom": "Mo7", "which_is": "surface Mo bonded to 2 O and 10 Mo, and to F of the species", "atoms_like_it_with_itself": 2, "bond_lengths_ang": {"O": [2.06, 2.15], "Mo": "2.69 to 3.24", "species F": [2.29]}, "height_over_the_clean_face's_outermost_heavy_atom_ang": -1.2, "binding_energy_eV": {"r²SCAN": 228.37, "RPBE": 228.34, "PBEsol": 228.34}, "shifts": [{"from": "the substrate's own line", "eV": {"r²SCAN": 0.48, "RPBE": 0.44, "PBEsol": 0.45}, "initial-state_part_in_r²SCAN_eV": 0.59, "final-state_part_in_r²SCAN_eV": -0.11}], "in_r²SCAN": {"bader_charge_without_and_with_the_hole_e": [0.59, 0.15], "range_of_the_like_atoms'_initial-state_shifts_from_this_one_eV": [0.0, 0.06], "correction_for_the_hole's_images_already_included_eV": 0.0}}, {"line": "Mo 3d5/2", "atom": "Mo8", "which_is": "surface Mo bonded to 10 Mo, and to F of the species", "atoms_like_it_with_itself": 1, "bond_lengths_ang": {"Mo": "2.50 to 3.27", "species F": [2.02]}, "height_over_the_clean_face's_outermost_heavy_atom_ang": -1.1, "binding_energy_eV": {"r²SCAN": 228.07, "RPBE": 228.04, "PBEsol": 228.04}, "shifts": [{"from": "the substrate's own line", "eV": {"r²SCAN": 0.18, "RPBE": 0.14, "PBEsol": 0.14}, "initial-state_part_in_r²SCAN_eV": 0.27, "final-state_part_in_r²SCAN_eV": -0.09}], "in_r²SCAN": {"bader_charge_without_and_with_the_hole_e": [0.39, -0.04], "correction_for_the_hole's_images_already_included_eV": 0.0}}], "agreement_of_the_functionals": {"shifts_whose_sign_they_agree_on": 8, "shifts_whose_sign_they_disagree_on": 0, "their_mean_span": "0.21 eV, or 7% of the shifts' mean size"}, "clean_face's_top_atoms'_binding_energies_in_r²SCAN_eV": ["O bonded to 3 Mo, 0.0 Å deep: 530.12", "Mo bonded to 2 O and 10 Mo, 1.1 Å deep: 228.29", "Mo bonded to O and 10 Mo, 1.2 Å deep: 228.05", "Mo bonded to 14 Mo, 3.4 Å deep: 228.01"], "structure": {"about": "In Å, with z along the outward normal. The atoms with lines are numbered, and the rest of the species and the slab's nearest atoms follow.", "cell_ang": [[10.891, 0.0, 0.0], [-3.63, 10.268, 0.0], [0.0, 0.0, 21.0]], "atoms": ["Mo1 0.00 0.00 0.00", "F2 2.66 1.74 -1.24", "F3 -0.72 -1.94 -0.58", "F4 0.76 1.39 0.94", "Mo5 2.78 3.47 -2.63", "O6 -0.17 1.64 -1.35", "Mo7 1.16 0.75 -2.64", "Mo8 -0.87 -1.77 -2.59", "F -2.83 1.67 -1.22", "F 0.41 -1.07 1.45", "F -1.75 0.15 0.57", "O 1.42 -0.64 -1.02", "O 4.28 4.23 -1.47", "Mo -1.55 0.68 -2.59", "Mo 3.87 0.78 -2.66", "Mo 0.18 3.30 -2.62", "Mo -4.29 0.72 -2.64", "Mo -2.67 3.41 -2.64", "Mo -3.37 -1.88 -2.62", "Mo 1.94 5.90 -2.65", "O -5.64 1.67 -1.50", "Mo 3.86 4.60 -4.81", "Mo 0.24 -0.55 -4.80", "Mo 2.05 2.04 -4.84", "Mo -1.58 -3.11 -4.86", "Mo 2.11 -1.82 -2.56", "Mo 0.14 -4.38 -2.66", "O -1.18 4.25 -1.47", "O 1.49 -3.46 -1.51", "Mo 5.66 3.31 -2.64", "Mo 1.11 4.60 -4.87", "Mo -2.49 -0.54 -4.88", "Mo 4.77 5.82 -2.62", "Mo -0.68 2.03 -4.79", "Mo 2.94 -0.53 -4.87"]}, "run_times": ["the ground state of a slab in VASP, in PBEsol and then RPBE and then r²SCAN (79 atoms): 1,787 s on 16 vCPUs (Intel Xeon).", "a core hole of a slab in VASP, in PBEsol and then RPBE and then r²SCAN, 8 runs (79 atoms): 2,785 to 4,888 s each on 16 vCPUs (AMD EPYC, Intel Xeon)."]}